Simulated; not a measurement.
{"formula": "Nb5Si", "space_group": "Cmmm", "property": "plasma frequency and Fermi velocity", "method": {"name": "r²SCAN", "program": "The DFT code and BoltzTraP2 26.3.1", "known_error": "In our tests on 28 metals, its plasma frequencies missed the measured ones by 13% in the median and were mostly too high, most of all in the magnets Fe and FeSn, at 1.7 and 2.6 times the measured."}, "notes": ["BoltzTraP2 interpolated the bands from 822 irreducible k-points. The sums over the Fermi surface are at 300 K, without spin–orbit coupling. The plasma frequency is Drude's, unscreened. All electrons are taken to have one mean free path λ, which isn't calculated. Correlations that make electrons heavier are left out."], "values": {"plasma_frequency_eV": 3.65, "rms_fermi_velocity_1e5_m_per_s": 3.49, "resistivity_times_mean_free_path_1e-16_ohm_m2": 14.2, "lowest_plasma_frequency_eV": 3.32, "highest_plasma_frequency_eV": 4.22, "resistivity_times_mean_free_path_along_best_axis_1e-16_ohm_m2": 11.2, "resistivity_times_mean_free_path_along_worst_axis_1e-16_ohm_m2": 16.5}, "structure": {"cell": {"a": 4.37, "b": 13.571, "c": 3.481}, "sites": [["Nb", "2a", 0, 0, 0], ["Nb", "4i", 0, 0.3365, 0], ["Nb", "4j", 0, 0.1586, 0.5], ["Si", "2c", 0.5, 0, 0.5]], "relaxed_in": "r²SCAN", "starting_structure": "a calculated one from the Alexandria database"}, "ground_state": {"method": "r²SCAN", "program": "dft", "energy_above_hull_meV_per_atom": 115, "magnetic_order": "none"}, "notes_on_the_results": {"notes": ["The plasma frequency is 4.22 eV along c, 3.34 along b and 3.32 along a, with a root mean square of 3.65. On their own k-mesh, these sums have 0.72 states per eV and atom at the Fermi level.", "The resistivity times λ is 11.2 × 10⁻¹⁶ Ω m² along c, 16.4 along a and 16.5 along b, with a harmonic mean of 14.2."]}, "run_times": {"this_property": ["r²SCAN single point with band energies (6 atoms, 432 k-points, bands at 136 k-points): 20 s on 4 vCPUs (AMD EPYC).", "r²SCAN single point with band energies, 4 runs (6 atoms, 432 k-points): from 8 s (bands at 336 k-points) to 9 s (bands at 822 k-points) on 16 vCPUs (AMD EPYC), summing to 34 s.", "BoltzTraP2, band interpolation and Boltzmann transport, 3 runs (6 atoms, 6 bands): from 4 s (136 irreducible k-points) to 8 s (822 irreducible k-points) on 4 vCPUs (AMD EPYC), summing to 17 s.", "Together these used 12 vCPU-minutes."]}}